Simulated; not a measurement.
{"formula": "C16H8O10Sc2", "space_group": "I4_122", "property": "band gap under pressure", "method": {"name": "r²SCAN+rVV10, from cells of slightly less and more volume with the shape and atoms relaxed, at 0 K", "program": "dft", "known_error": "In our tests of r²SCAN on nine mostly stiff crystals without moments, the gap's dE/d ln V was on average 1.0 eV from the measured one and its dE/dP 7 meV per GPa, though a soft crystal's error per GPa can be many times that."}, "notes": ["The remaining notes are on the crystal's structure and ground state.", "The gap in r²SCAN+rVV10 is typically 20 to 30% too narrow, by our tests."], "caution": "Some of these results are doubtful; see the notes after them.", "values": {"gap_slope_with_pressure_meV_per_GPa": 25.3, "gap_slope_with_log_volume_eV": -0.93, "least_direct_gap_slope_with_log_volume_eV": -0.97, "hydrostatic_bulk_modulus_GPa": 36.9}, "structure": {"cell": {"a": 15.372, "c": 12.447}, "sites": [["Sc", "8e", 0.1836, 0.8164, 0], ["H", "8c", 0, 0, 0.1279], ["H", "8f", 0.693, 0.25, 0.125], ["H", "16g", 0.0636, 0.6245, 0.8254], ["C", "8c", 0, 0, 0.2148], ["C", "8c", 0, 0, 0.4407], ["C", "16g", 0.0365, 0.5689, 0.8669], ["C", "16g", 0.038, 0.5682, 0.9788], ["C", "16g", 0.082, 0.6403, 0.0377], ["O", "8f", 0.7555, 0.25, 0.125], ["O", "16g", 0.0995, 0.7087, 0.9862], ["O", "16g", 0.1006, 0.6277, 0.1352]], "relaxed_in": "r²SCAN+rVV10", "starting_structure": "a measured one from the Crystallography Open Database"}, "ground_state": {"method": "r²SCAN+rVV10", "program": "dft", "energy_above_hull_meV_per_atom": 170, "band_gap_eV": 3.32, "magnetic_order": "none"}, "notes_on_the_results": {"notes": ["With 2% less and more volume (steps of 0.02 in ln V), and the shape and atoms relaxed, the pressure changes by +0.75 and −0.72 GPa, which is a bulk modulus of 36.9 GPa. Each 1% of volume changes a by 0.41% and c by 0.18%.", "The r²SCAN+rVV10 gap changes by +20 meV when squeezed and by −17 meV when stretched, so dE/d ln V is −0.93 eV and dE/dP is 25.3 meV per GPa.", "The least direct gap changes by +21 meV when squeezed and by −18 meV when stretched, so its dE/d ln V is −0.97 eV and its dE/dP is 26.2 meV per GPa.", "A slope of under 1 eV in the volume is within the method's error, so even its sign is unsure."]}, "run_times": {"this_property": ["r²SCAN+rVV10 relaxation in a fixed cell, 5 runs (72 atoms, 3×3×3 k-mesh): from 34 s (2 steps) to 84 s (6 steps) on 16 vCPUs (AMD EPYC), summing to 5.3 min.", "r²SCAN+rVV10 single point with band energies, 3 runs (72 atoms, 2×2×2 k-mesh, bands at 27 k-points): 52 to 64 s each on 16 vCPUs (AMD EPYC), summing to 2.8 min.", "Together these used 2.2 vCPU-hours."]}}